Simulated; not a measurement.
{"material": "amorphous Al₀.₈Zn₀.₂O₁.₄ on GaN", "family": "amorphous insulators on GaN and silicon carbide", "design": {"channel": "GaN", "host": "Al", "guest": "Zn", "share": 0.2, "nitrogen": 0}, "what": "one periodic stack of amorphous Al₀.₈Zn₀.₂O₁.₄ and GaN(0001), with two interfaces", "formula": "Al44Ga120Zn11H18N120O86", "method": "Quenched from the melt with the learned potential PET-MAD, and partly relaxed in r²SCAN with the channel's inner planes held. The barriers use this stack's line-up, HSE06 edges for the channel, and dielectric-dependent PBE0 edges for the vibrating glass. The channel is two mirrored halves, whose backs are capped with hydrogen and face each other across a gap.", "check_against_measurements": {"summary": "Barriers for holes were compared with 18 photoemission values from three groups, mostly of simple oxides on GaN. A change of insulator within one group's values was 0.63 eV off, against 1.03 eV for predicting no change, but among the metal oxides alone it was hardly better than predicting no change. Barriers for electrons failed the same check (1.6 eV off, no better than no change), and oxynitrides, the interface's own dipole and the other properties are unchecked.", "properties": {"barrier for holes": {"bar": "missed, with an error in a change of 0.63 eV, where 0.5 was allowed and predicting no change gives 1.03", "least_change_taken_as_resolved": "0.65 eV"}}, "failed": {"barrier for electrons": "an error in a change of 1.63 eV, against a bar of 0.50 and 1.60 for predicting no change"}}, "known_limit": "Against 12 measured cases on GaN and SiC, ten of this method's conduction edges were within about 0.8 eV, as often high as low. MgO's was about 3 eV too low, and that of an oxide of Al and Ti 1.5 eV too high. So a change in the barrier for electrons between insulators was no better than predicting none.", "caveats": ["By our own rule, a cell is partly crystallised if its cations' strongest Bragg peak is over half a perfect crystal's. Glassy ones have 0.15 to 0.4 of it, and some lie between.", "The hybrid's gaps of these glasses can miss those of real films by about 2 eV either way. Silica's is 9.9 eV against a measured 8.9 (Afanas'ev and Stesmans, 2000), and MgO's barriers on GaN are 2.3 eV for holes and 0.1 for electrons, against a measured 1.2 and 2.8 (Supardan and colleagues, 2019)."], "against_photoemission": "This very pair wasn't compared. In the check's Al₂O₃ on GaN, the insulator's conduction edge over the channel's valence edge is 0.13 eV above the median of 3 series of measurements (whose values span 0.8 eV), and the barrier for holes is within 0.1 eV of the median of 2 series of measurements (whose values span 0.8 eV). This design may miss by another amount.", "quench_ps": 13.8, "partly_crystallised": false, "strongest_bragg_peak_of_the_cations": 0.262, "barriers_ev": {"electrons": 1.529, "holes": 1.771}, "r2scan_gap_at_one_k_point_ev": 2.254, "largest_force_left_ev_angstrom": 0.042, "structure_from_learned_potential": {"lattice_angstrom": [[9.567, 5.524, 0.0], [-9.567, 5.524, 0.0], [0.0, 0.0, 47.663]], "sites_fractional": [["Ga", 0.0033, 0.504, 0.5878], ["Ga", 0.1686, 0.8298, 0.5882], ["Ga", 0.0054, 0.001, 0.5897], ["Ga", 0.1686, 0.3315, 0.5865], ["Ga", 0.3375, 0.662, 0.5894], ["Ga", 0.3385, 0.1682, 0.5881], ["Ga", 0.5049, 0.4984, 0.588], ["Ga", 0.6709, 0.83, 0.5886], ["Ga", 0.5012, 0.9985, 0.5887], ["Ga", 0.6667, 0.3285, 0.5885], ["Ga", 0.8357, 0.665, 0.5893], ["Ga", 0.834, 0.1675, 0.5863], ["N", 0.1734, 0.6658, 0.5745], ["N", 0.3343, 0.9989, 0.5758], ["N", 0.1698, 0.1645, 0.5745], ["N", 0.3382, 0.4981, 0.5751], ["N", 0.5035, 0.8318, 0.576], ["N", 0.5034, 0.333, 0.5745], ["N", 0.6705, 0.6638, 0.5748], ["N", 0.8377, 0.9997, 0.5758], ["N", 0.6643, 0.163, 0.5739], ["N", 0.8324, 0.4976, 0.5755], ["N", 0.0013, 0.832, 0.576], ["N", 0.0032, 0.336, 0.5744], ["Ga", 0.1679, 0.6665, 0.534], ["Ga", 0.3336, 0.9999, 0.5344], ["Ga", 0.1669, 0.1659, 0.534], ["Ga", 0.3343, 0.5003, 0.5341], ["Ga", 0.5004, 0.8331, 0.5347], ["Ga", 0.5005, 0.3334, 0.5339], ["Ga", 0.6674, 0.6662, 0.5341], ["Ga", 0.8342, 0.9997, 0.5344], ["Ga", 0.6658, 0.1662, 0.5337], ["Ga", 0.8328, 0.4996, 0.5344], ["Ga", 1.0, 0.8332, 0.5346], ["Ga", 0.0005, 0.3342, 0.5338], ["N", 0.0, 0.5, 0.5208], ["N", 0.1667, 0.8333, 0.5208], ["N", 0.0, 0.0, 0.5208], ["N", 0.1667, 0.3333, 0.5208], ["N", 0.3333, 0.6667, 0.5208], ["N", 0.3333, 0.1667, 0.5208], ["N", 0.5, 0.5, 0.5208], ["N", 0.6667, 0.8333, 0.5208], ["N", 0.5, 0.0, 0.5208], ["N", 0.6667, 0.3333, 0.5208], ["N", 0.8333, 0.6667, 0.5208], ["N", 0.8333, 0.1667, 0.5208], ["Ga", 0.0, 0.5, 0.4797], ["Ga", 0.1667, 0.8333, 0.4797], ["Ga", 0.0, 0.0, 0.4797], ["Ga", 0.1667, 0.3333, 0.4797], ["Ga", 0.3333, 0.6667, 0.4797], ["Ga", 0.3333, 0.1667, 0.4797], ["Ga", 0.5, 0.5, 0.4797], ["Ga", 0.6667, 0.8333, 0.4797], ["Ga", 0.5, 0.0, 0.4797], ["Ga", 0.6667, 0.3333, 0.4797], ["Ga", 0.8333, 0.6667, 0.4797], ["Ga", 0.8333, 0.1667, 0.4797], ["N", 0.1667, 0.6667, 0.4663], ["N", 0.3333, 1.0, 0.4663], ["N", 0.1667, 0.1667, 0.4663], ["N", 0.3333, 0.5, 0.4663], ["N", 0.5, 0.8333, 0.4663], ["N", 0.5, 0.3333, 0.4663], ["N", 0.6667, 0.6667, 0.4663], ["N", 0.8333, 1.0, 0.4663], ["N", 0.6667, 0.1667, 0.4663], ["N", 0.8333, 0.5, 0.4663], ["N", 0.0, 0.8333, 0.4663], ["N", 1.0, 0.3333, 0.4663], ["Ga", 0.1667, 0.6667, 0.4252], ["Ga", 0.3333, 1.0, 0.4252], ["Ga", 0.1667, 0.1667, 0.4252], ["Ga", 0.3333, 0.5, 0.4252], ["Ga", 0.5, 0.8333, 0.4252], ["Ga", 0.5, 0.3333, 0.4252], ["Ga", 0.6667, 0.6667, 0.4252], ["Ga", 0.8333, 1.0, 0.4252], ["Ga", 0.6667, 0.1667, 0.4252], ["Ga", 0.8333, 0.5, 0.4252], ["Ga", 0.0, 0.8333, 0.4252], ["Ga", 1.0, 0.3333, 0.4252], ["N", 0.0, 0.5, 0.4118], ["N", 0.1667, 0.8333, 0.4118], ["N", 0.0, 0.0, 0.4118], ["N", 0.1667, 0.3333, 0.4118], ["N", 0.3333, 0.6667, 0.4118], ["N", 0.3333, 0.1667, 0.4118], ["N", 0.5, 0.5, 0.4118], ["N", 0.6667, 0.8333, 0.4118], ["N", 0.5, 0.0, 0.4118], ["N", 0.6667, 0.3333, 0.4118], ["N", 0.8333, 0.6667, 0.4118], ["N", 0.8333, 0.1667, 0.4118], ["Ga", 0.0, 0.5, 0.3707], ["Ga", 0.1667, 0.8333, 0.3707], ["Ga", 0.0, 0.0, 0.3707], ["Ga", 0.1667, 0.3333, 0.3707], ["Ga", 0.3333, 0.6667, 0.3707], ["Ga", 0.3333, 0.1667, 0.3707], ["Ga", 0.5, 0.5, 0.3707], ["Ga", 0.6667, 0.8333, 0.3707], ["Ga", 0.5, 0.0, 0.3707], ["Ga", 0.6667, 0.3333, 0.3707], ["Ga", 0.8333, 0.6667, 0.3707], ["Ga", 0.8333, 0.1667, 0.3707], ["N", 0.1667, 0.6667, 0.3573], ["N", 0.3333, 1.0, 0.3573], ["N", 0.1667, 0.1667, 0.3573], ["N", 0.3333, 0.5, 0.3573], ["N", 0.5, 0.8333, 0.3573], ["N", 0.5, 0.3333, 0.3573], ["N", 0.6667, 0.6667, 0.3573], ["N", 0.8333, 1.0, 0.3573], ["N", 0.6667, 0.1667, 0.3573], ["N", 0.8333, 0.5, 0.3573], ["N", 0.0, 0.8333, 0.3573], ["N", 1.0, 0.3333, 0.3573], ["H", 0.3333, 1.0, 0.3359], ["H", 0.1667, 0.1667, 0.3359], ["H", 0.3333, 0.5, 0.3359], ["H", 0.5, 0.8333, 0.3359], ["H", 0.6667, 0.6667, 0.3359], ["H", 0.6667, 0.1667, 0.3359], ["H", 0.8333, 0.5, 0.3359], ["H", 0.0, 0.8333, 0.3359], ["H", 1.0, 0.3333, 0.3359], ["Ga", 0.0001, 0.4999, 0.0014], ["Ga", 0.1636, 0.8301, 0.9981], ["Ga", 0.0055, 0.0011, 0.998], ["Ga", 0.1761, 0.3347, 0.0018], ["Ga", 0.3309, 0.6657, 0.9999], ["Ga", 0.3423, 0.1674, 0.9988], ["Ga", 0.5041, 0.5046, 0.9997], ["Ga", 0.663, 0.8342, 0.0034], ["Ga", 0.507, 0.0008, 0.9993], ["Ga", 0.6696, 0.3323, 0.9998], ["Ga", 0.8317, 0.6698, 0.0033], ["Ga", 0.8339, 0.167, 0.9976], ["N", 0.1657, 0.668, 0.0134], ["N", 0.3343, 0.9966, 0.0112], ["N", 0.1727, 0.1646, 0.0132], ["N", 0.3385, 0.5036, 0.0144], ["N", 0.4946, 0.8322, 0.0144], ["N", 0.5028, 0.3363, 0.0124], ["N", 0.6658, 0.6681, 0.015], ["N", 0.8384, 0.002, 0.0123], ["N", 0.6704, 0.1668, 0.0142], ["N", 0.832, 0.5009, 0.0142], ["N", 0.0029, 0.8358, 0.0133], ["N", 0.004, 0.3321, 0.012], ["Ga", 0.1669, 0.6674, 0.0543], ["Ga", 0.3335, 0.9993, 0.0535], ["Ga", 0.1676, 0.1657, 0.0542], ["Ga", 0.3346, 0.501, 0.0548], ["Ga", 0.4984, 0.8333, 0.0549], ["Ga", 0.5003, 0.3338, 0.054], ["Ga", 0.6659, 0.6662, 0.0555], ["Ga", 0.8354, 0.0015, 0.0539], ["Ga", 0.6674, 0.1665, 0.0544], ["Ga", 0.8326, 0.4993, 0.0549], ["Ga", 0.0015, 0.8348, 0.0544], ["Ga", 0.9999, 0.3324, 0.054], ["N", 0.0, 0.5, 0.0679], ["N", 0.1667, 0.8333, 0.0679], ["N", 0.0, 0.0, 0.0679], ["N", 0.1667, 0.3333, 0.0679], ["N", 0.3333, 0.6667, 0.0679], ["N", 0.3333, 0.1667, 0.0679], ["N", 0.5, 0.5, 0.0679], ["N", 0.6667, 0.8333, 0.0679], ["N", 0.5, 0.0, 0.0679], ["N", 0.6667, 0.3333, 0.0679], ["N", 0.8333, 0.6667, 0.0679], ["N", 0.8333, 0.1667, 0.0679], ["Ga", 0.0, 0.5, 0.109], ["Ga", 0.1667, 0.8333, 0.109], ["Ga", 0.0, 0.0, 0.109], ["Ga", 0.1667, 0.3333, 0.109], ["Ga", 0.3333, 0.6667, 0.109], ["Ga", 0.3333, 0.1667, 0.109], ["Ga", 0.5, 0.5, 0.109], ["Ga", 0.6667, 0.8333, 0.109], ["Ga", 0.5, 0.0, 0.109], ["Ga", 0.6667, 0.3333, 0.109], ["Ga", 0.8333, 0.6667, 0.109], ["Ga", 0.8333, 0.1667, 0.109], ["N", 0.1667, 0.6667, 0.1224], ["N", 0.3333, 1.0, 0.1224], ["N", 0.1667, 0.1667, 0.1224], ["N", 0.3333, 0.5, 0.1224], ["N", 0.5, 0.8333, 0.1224], ["N", 0.5, 0.3333, 0.1224], ["N", 0.6667, 0.6667, 0.1224], ["N", 0.8333, 1.0, 0.1224], ["N", 0.6667, 0.1667, 0.1224], ["N", 0.8333, 0.5, 0.1224], ["N", 0.0, 0.8333, 0.1224], ["N", 1.0, 0.3333, 0.1224], ["Ga", 0.1667, 0.6667, 0.1635], ["Ga", 0.3333, 1.0, 0.1635], ["Ga", 0.1667, 0.1667, 0.1635], ["Ga", 0.3333, 0.5, 0.1635], ["Ga", 0.5, 0.8333, 0.1635], ["Ga", 0.5, 0.3333, 0.1635], ["Ga", 0.6667, 0.6667, 0.1635], ["Ga", 0.8333, 1.0, 0.1635], ["Ga", 0.6667, 0.1667, 0.1635], ["Ga", 0.8333, 0.5, 0.1635], ["Ga", 0.0, 0.8333, 0.1635], ["Ga", 1.0, 0.3333, 0.1635], ["N", 0.0, 0.5, 0.1769], ["N", 0.1667, 0.8333, 0.1769], ["N", 0.0, 0.0, 0.1769], ["N", 0.1667, 0.3333, 0.1769], ["N", 0.3333, 0.6667, 0.1769], ["N", 0.3333, 0.1667, 0.1769], ["N", 0.5, 0.5, 0.1769], ["N", 0.6667, 0.8333, 0.1769], ["N", 0.5, 0.0, 0.1769], ["N", 0.6667, 0.3333, 0.1769], ["N", 0.8333, 0.6667, 0.1769], ["N", 0.8333, 0.1667, 0.1769], ["Ga", 0.0, 0.5, 0.218], ["Ga", 0.1667, 0.8333, 0.218], ["Ga", 0.0, 0.0, 0.218], ["Ga", 0.1667, 0.3333, 0.218], ["Ga", 0.3333, 0.6667, 0.218], ["Ga", 0.3333, 0.1667, 0.218], ["Ga", 0.5, 0.5, 0.218], ["Ga", 0.6667, 0.8333, 0.218], ["Ga", 0.5, 0.0, 0.218], ["Ga", 0.6667, 0.3333, 0.218], ["Ga", 0.8333, 0.6667, 0.218], ["Ga", 0.8333, 0.1667, 0.218], ["N", 0.1667, 0.6667, 0.2314], ["N", 0.3333, 1.0, 0.2314], ["N", 0.1667, 0.1667, 0.2314], ["N", 0.3333, 0.5, 0.2314], ["N", 0.5, 0.8333, 0.2314], ["N", 0.5, 0.3333, 0.2314], ["N", 0.6667, 0.6667, 0.2314], ["N", 0.8333, 1.0, 0.2314], ["N", 0.6667, 0.1667, 0.2314], ["N", 0.8333, 0.5, 0.2314], ["N", 0.0, 0.8333, 0.2314], ["N", 1.0, 0.3333, 0.2314], ["H", 0.3333, 1.0, 0.2528], ["H", 0.1667, 0.1667, 0.2528], ["H", 0.3333, 0.5, 0.2528], ["H", 0.5, 0.8333, 0.2528], ["H", 0.6667, 0.6667, 0.2528], ["H", 0.6667, 0.1667, 0.2528], ["H", 0.8333, 0.5, 0.2528], ["H", 0.0, 0.8333, 0.2528], ["H", 1.0, 0.3333, 0.2528], ["O", 0.3896, 0.0069, 0.917], ["Al", 0.15, 0.5929, 0.6896], ["O", 0.6736, 0.2204, 0.9164], ["Zn", 0.3669, 0.4021, 0.7479], ["O", 0.8062, 0.9602, 0.7536], ["O", 0.3554, 0.6576, 0.6282], ["Al", 0.9873, 0.9939, 0.9201], ["Al", 0.6832, 0.6419, 0.6471], ["O", 0.775, 0.5309, 0.7763], ["O", 0.1006, 0.3307, 0.8692], ["O", 0.0729, 0.8987, 0.9095], ["O", 0.9955, 0.8102, 0.7837], ["O", 0.1328, 0.1134, 0.6763], ["O", 0.6928, 0.801, 0.6256], ["O", 0.1121, 0.5912, 0.8577], ["Zn", 0.1475, 0.5615, 0.931], ["Al", 0.9944, 0.9461, 0.6616], ["O", 0.0677, 0.3988, 0.8198], ["Al", 0.8276, 0.6857, 0.8028], ["Al", 0.1813, 0.475, 0.8477], ["O", 0.6931, 0.0252, 0.6645], ["Al", 0.7401, 0.5541, 0.8987], ["Zn", 0.0853, 0.8435, 0.8185], ["O", 0.6679, 0.4961, 0.6698], ["Al", 0.8988, 0.2786, 0.8337], ["O", 0.1638, 0.7998, 0.6262], ["O", 0.9864, 0.2188, 0.7692], ["O", 0.8261, 0.6922, 0.9639], ["O", 0.2697, 0.4768, 0.916], ["O", 0.1439, 0.8571, 0.856], ["O", 0.7534, 0.2714, 0.6731], ["O", 0.2455, 0.3393, 0.9652], ["O", 0.6192, 0.0407, 0.7697], ["O", 0.8117, 0.306, 0.8039], ["O", 0.3614, 0.5817, 0.8407], ["Al", 0.8843, 0.4731, 0.7915], ["O", 0.3155, 0.8117, 0.765], ["Al", 0.6759, 0.8612, 0.6592], ["Al", 0.4831, 0.8719, 0.7783], ["Zn", 0.3396, 0.8234, 0.6417], ["O", 0.142, 0.2587, 0.7201], ["Al", 0.7892, 0.4398, 0.6832], ["Zn", 0.4562, 0.6099, 0.8011], ["Al", 0.1536, 0.6816, 0.7522], ["O", 0.676, 0.6975, 0.7915], ["Al", 0.1569, 0.8423, 0.6967], ["O", 0.3486, 0.2042, 0.6268], ["O", 0.5464, 0.7922, 0.7503], ["Zn", 0.396, 0.7775, 0.7234], ["Al", 0.5014, 0.978, 0.8913], ["O", 0.2969, 0.6208, 0.9625], ["Zn", 0.1176, 0.4023, 0.7808], ["O", 0.5041, 0.0007, 0.6282], ["O", 0.1812, 0.7274, 0.9089], ["O", 0.059, 0.0148, 0.7351], ["Al", 0.0059, 0.6721, 0.6444], ["O", 0.6639, 0.3071, 0.962], ["Zn", 0.8036, 0.1355, 0.788], ["Al", 0.21, 0.8812, 0.9259], ["Al", 0.2096, 0.1825, 0.9486], ["O", 0.1183, 0.1777, 0.9171], ["Al", 0.674, 0.9993, 0.7377], ["O", 0.3187, 0.4786, 0.7768], ["O", 0.8113, 0.9225, 0.9308], ["O", 0.3915, 0.8262, 0.8691], ["Al", 0.477, 0.7631, 0.8466], ["O", 0.5735, 0.1057, 0.8665], ["Zn", 0.4662, 0.0811, 0.699], ["Al", 0.3842, 0.5471, 0.6529], ["Al", 0.5241, 0.152, 0.9421], ["O", 0.5591, 0.5162, 0.7312], ["Al", 0.9454, 0.6424, 0.9493], ["Al", 0.9811, 0.8354, 0.8717], ["Al", 0.2003, 0.199, 0.6418], ["O", 0.5331, 0.9675, 0.7137], ["O", 0.537, 0.0139, 0.9609], ["O", 0.1589, 0.321, 0.6251], ["Al", 0.6879, 0.7129, 0.9479], ["O", 0.8222, 0.1995, 0.6232], ["O", 0.0796, 0.7652, 0.7304], ["Al", 0.9713, 0.1221, 0.7396], ["O", 0.3587, 0.1629, 0.9575], ["Al", 0.9293, 0.5403, 0.855], ["Al", 0.8259, 0.1673, 0.684], ["Al", 0.6985, 0.7794, 0.7581], ["Al", 0.5082, 0.3315, 0.646], ["Al", 0.9913, 0.843, 0.7475], ["O", 0.8907, 0.6503, 0.8762], ["O", 0.9885, 0.37, 0.9213], ["O", 0.8157, 0.1598, 0.959], ["O", 0.7206, 0.4243, 0.7177], ["Al", 0.3503, 0.5075, 0.9484], ["O", 0.8998, 0.9343, 0.8829], ["O", 0.8242, 0.8673, 0.6729], ["O", 0.9679, 0.5045, 0.9637], ["O", 0.6334, 0.4028, 0.8816], ["O", 0.0487, 0.0296, 0.628], ["O", 0.8429, 0.3572, 0.8608], ["Al", 0.1695, 0.3289, 0.6861], ["O", 0.9053, 0.5885, 0.8208], ["O", 0.6351, 0.8248, 0.9653], ["Al", 0.2109, 0.7552, 0.8725], ["O", 0.5509, 0.678, 0.6678], ["O", 0.001, 0.5192, 0.6265], ["Zn", 0.0022, 0.352, 0.6377], ["O", 0.8117, 0.7314, 0.7398], ["O", 0.8454, 0.6628, 0.6295], ["O", 0.2327, 0.509, 0.676], ["O", 0.6269, 0.2909, 0.6269], ["O", 0.0369, 0.8168, 0.6703], ["O", 0.3775, 0.2647, 0.7254], ["O", 0.0581, 0.0287, 0.9601], ["O", 0.1215, 0.7949, 0.9585], ["O", 0.6397, 0.8128, 0.8617], ["Al", 0.2094, 0.1305, 0.7132], ["O", 0.5242, 0.4981, 0.628], ["Zn", 0.8171, 0.9368, 0.8403], ["Al", 0.1087, 0.3285, 0.9048], ["O", 0.4984, 0.2463, 0.6796], ["O", 0.611, 0.9277, 0.9102], ["Al", 0.8262, 0.3417, 0.9387], ["O", 0.8286, 0.1261, 0.7188], ["O", 0.3309, 0.3636, 0.6661], ["O", 0.9765, 0.5576, 0.679], ["O", 0.9989, 0.2686, 0.6737], ["O", 0.2709, 0.0111, 0.7059], ["O", 0.8369, 0.1023, 0.8276], ["Al", 0.7245, 0.5461, 0.7425], ["Al", 0.5354, 0.3795, 0.7059], ["O", 0.2551, 0.7729, 0.6806], ["O", 0.8369, 0.5207, 0.9243], ["O", 0.522, 0.5516, 0.9601], ["Al", 0.7156, 0.8495, 0.896], ["O", 0.8988, 0.8183, 0.8335], ["O", 0.0396, 0.5402, 0.7721], ["Al", 0.6738, 0.2708, 0.8795], ["Al", 0.6645, 0.1548, 0.6415], ["Al", 0.6847, 0.9868, 0.9453], ["O", 0.2083, 0.6127, 0.7245], ["O", 0.6854, 0.6763, 0.9109], ["O", 0.4943, 0.8063, 0.8104]]}, "structure_after_r2scan": {"lattice_angstrom": [[9.567, 5.524, 0.0], [-9.567, 5.524, 0.0], [0.0, 0.0, 47.663]], "sites_fractional": [["Ga", 0.0008, 0.5039, 0.588], ["Ga", 0.166, 0.8297, 0.5884], ["Ga", 0.0036, 0.0006, 0.5896], ["Ga", 0.1653, 0.3305, 0.587], ["Ga", 0.3344, 0.6613, 0.5896], ["Ga", 0.3364, 0.1691, 0.589], ["Ga", 0.5026, 0.499, 0.5888], ["Ga", 0.6676, 0.8298, 0.5882], ["Ga", 0.4985, 0.9976, 0.589], ["Ga", 0.664, 0.3279, 0.5889], ["Ga", 0.8331, 0.6651, 0.589], ["Ga", 0.8316, 0.1675, 0.5867], ["N", 0.171, 0.6657, 0.5746], ["N", 0.3323, 0.9996, 0.5762], ["N", 0.1683, 0.1647, 0.5747], ["N", 0.3356, 0.4973, 0.5755], ["N", 0.5, 0.8312, 0.5759], ["N", 0.5013, 0.3335, 0.5749], ["N", 0.6678, 0.6635, 0.5747], ["N", 0.8359, 0.0001, 0.5759], ["N", 0.6617, 0.1626, 0.5741], ["N", 0.83, 0.4969, 0.5755], ["N", 0.9995, 0.8321, 0.5757], ["N", 0.0007, 0.3358, 0.5746], ["Ga", 0.1677, 0.6665, 0.5342], ["Ga", 0.3333, 0.0002, 0.5347], ["Ga", 0.167, 0.1661, 0.5342], ["Ga", 0.3341, 0.5002, 0.5344], ["Ga", 0.4998, 0.8332, 0.5347], ["Ga", 0.5003, 0.3336, 0.5343], ["Ga", 0.6669, 0.6658, 0.5342], ["Ga", 0.8341, 0.9999, 0.5346], ["Ga", 0.6654, 0.1662, 0.5338], ["Ga", 0.8324, 0.4994, 0.5345], ["Ga", 0.9998, 0.8333, 0.5346], ["Ga", 0.0003, 0.3343, 0.5339], ["N", 0.0, 0.5, 0.5208], ["N", 0.1667, 0.8333, 0.5208], ["N", 0.0, 0.0, 0.5208], ["N", 0.1667, 0.3333, 0.5208], ["N", 0.3333, 0.6667, 0.5208], ["N", 0.3333, 0.1667, 0.5208], ["N", 0.5, 0.5, 0.5208], ["N", 0.6667, 0.8333, 0.5208], ["N", 0.5, 0.0, 0.5208], ["N", 0.6667, 0.3333, 0.5208], ["N", 0.8333, 0.6667, 0.5208], ["N", 0.8333, 0.1667, 0.5208], ["Ga", 0.0, 0.5, 0.4797], ["Ga", 0.1667, 0.8333, 0.4797], ["Ga", 0.0, 0.0, 0.4797], ["Ga", 0.1667, 0.3333, 0.4797], ["Ga", 0.3333, 0.6667, 0.4797], ["Ga", 0.3333, 0.1667, 0.4797], ["Ga", 0.5, 0.5, 0.4797], ["Ga", 0.6667, 0.8333, 0.4797], ["Ga", 0.5, 0.0, 0.4797], ["Ga", 0.6667, 0.3333, 0.4797], ["Ga", 0.8333, 0.6667, 0.4797], ["Ga", 0.8333, 0.1667, 0.4797], ["N", 0.1667, 0.6667, 0.4663], ["N", 0.3333, 1.0, 0.4663], ["N", 0.1667, 0.1667, 0.4663], ["N", 0.3333, 0.5, 0.4663], ["N", 0.5, 0.8333, 0.4663], ["N", 0.5, 0.3333, 0.4663], ["N", 0.6667, 0.6667, 0.4663], ["N", 0.8333, 1.0, 0.4663], ["N", 0.6667, 0.1667, 0.4663], ["N", 0.8333, 0.5, 0.4663], ["N", 0.0, 0.8333, 0.4663], ["N", 1.0, 0.3333, 0.4663], ["Ga", 0.1667, 0.6667, 0.4252], ["Ga", 0.3333, 1.0, 0.4252], ["Ga", 0.1667, 0.1667, 0.4252], ["Ga", 0.3333, 0.5, 0.4252], ["Ga", 0.5, 0.8333, 0.4252], ["Ga", 0.5, 0.3333, 0.4252], ["Ga", 0.6667, 0.6667, 0.4252], ["Ga", 0.8333, 1.0, 0.4252], ["Ga", 0.6667, 0.1667, 0.4252], ["Ga", 0.8333, 0.5, 0.4252], ["Ga", 0.0, 0.8333, 0.4252], ["Ga", 1.0, 0.3333, 0.4252], ["N", 0.0, 0.5, 0.4118], ["N", 0.1667, 0.8333, 0.4118], ["N", 0.0, 0.0, 0.4118], ["N", 0.1667, 0.3333, 0.4118], ["N", 0.3333, 0.6667, 0.4118], ["N", 0.3333, 0.1667, 0.4118], ["N", 0.5, 0.5, 0.4118], ["N", 0.6667, 0.8333, 0.4118], ["N", 0.5, 0.0, 0.4118], ["N", 0.6667, 0.3333, 0.4118], ["N", 0.8333, 0.6667, 0.4118], ["N", 0.8333, 0.1667, 0.4118], ["Ga", 0.0, 0.5, 0.3707], ["Ga", 0.1667, 0.8333, 0.3707], ["Ga", 0.0, 0.0, 0.3707], ["Ga", 0.1667, 0.3333, 0.3707], ["Ga", 0.3333, 0.6667, 0.3707], ["Ga", 0.3333, 0.1667, 0.3707], ["Ga", 0.5, 0.5, 0.3707], ["Ga", 0.6667, 0.8333, 0.3707], ["Ga", 0.5, 0.0, 0.3707], ["Ga", 0.6667, 0.3333, 0.3707], ["Ga", 0.8333, 0.6667, 0.3707], ["Ga", 0.8333, 0.1667, 0.3707], ["N", 0.1667, 0.6667, 0.3573], ["N", 0.3333, 1.0, 0.3573], ["N", 0.1667, 0.1667, 0.3573], ["N", 0.3333, 0.5, 0.3573], ["N", 0.5, 0.8333, 0.3573], ["N", 0.5, 0.3333, 0.3573], ["N", 0.6667, 0.6667, 0.3573], ["N", 0.8333, 1.0, 0.3573], ["N", 0.6667, 0.1667, 0.3573], ["N", 0.8333, 0.5, 0.3573], ["N", 0.0, 0.8333, 0.3573], ["N", 1.0, 0.3333, 0.3573], ["H", 0.3333, 1.0, 0.3359], ["H", 0.1667, 0.1667, 0.3359], ["H", 0.3333, 0.5, 0.3359], ["H", 0.5, 0.8333, 0.3359], ["H", 0.6667, 0.6667, 0.3359], ["H", 0.6667, 0.1667, 0.3359], ["H", 0.8333, 0.5, 0.3359], ["H", 0.0, 0.8333, 0.3359], ["H", 1.0, 0.3333, 0.3359], ["Ga", 0.9982, 0.5015, 0.0011], ["Ga", 0.1616, 0.8312, 0.9984], ["Ga", 0.003, 0.0018, 0.9984], ["Ga", 0.1739, 0.3359, 0.002], ["Ga", 0.3291, 0.667, 0.0001], ["Ga", 0.3393, 0.1684, 0.9988], ["Ga", 0.502, 0.5058, 0.9995], ["Ga", 0.6608, 0.8352, 0.0035], ["Ga", 0.5047, 0.002, 0.9995], ["Ga", 0.6674, 0.3328, 0.9999], ["Ga", 0.8297, 0.671, 0.0032], ["Ga", 0.8315, 0.1671, 0.9976], ["N", 0.1638, 0.6688, 0.0136], ["N", 0.3324, 0.9982, 0.0114], ["N", 0.1707, 0.1658, 0.0134], ["N", 0.3371, 0.5046, 0.0145], ["N", 0.4929, 0.8335, 0.0146], ["N", 0.5008, 0.3373, 0.0124], ["N", 0.6638, 0.6688, 0.0149], ["N", 0.8363, 0.0025, 0.0125], ["N", 0.6688, 0.1678, 0.0143], ["N", 0.8302, 0.502, 0.0141], ["N", 0.0009, 0.8365, 0.0136], ["N", 0.0019, 0.3335, 0.0119], ["Ga", 0.1667, 0.6675, 0.0544], ["Ga", 0.3332, 0.9995, 0.0535], ["Ga", 0.1674, 0.1659, 0.0543], ["Ga", 0.3345, 0.5012, 0.0548], ["Ga", 0.498, 0.8335, 0.055], ["Ga", 0.5001, 0.334, 0.0539], ["Ga", 0.6656, 0.6663, 0.0554], ["Ga", 0.8351, 0.0016, 0.0539], ["Ga", 0.6672, 0.1666, 0.0544], ["Ga", 0.8323, 0.4995, 0.0548], ["Ga", 0.0011, 0.8347, 0.0544], ["Ga", 0.9995, 0.3326, 0.0539], ["N", 0.0, 0.5, 0.0679], ["N", 0.1667, 0.8333, 0.0679], ["N", 0.0, 0.0, 0.0679], ["N", 0.1667, 0.3333, 0.0679], ["N", 0.3333, 0.6667, 0.0679], ["N", 0.3333, 0.1667, 0.0679], ["N", 0.5, 0.5, 0.0679], ["N", 0.6667, 0.8333, 0.0679], ["N", 0.5, 0.0, 0.0679], ["N", 0.6667, 0.3333, 0.0679], ["N", 0.8333, 0.6667, 0.0679], ["N", 0.8333, 0.1667, 0.0679], ["Ga", 0.0, 0.5, 0.109], ["Ga", 0.1667, 0.8333, 0.109], ["Ga", 0.0, 0.0, 0.109], ["Ga", 0.1667, 0.3333, 0.109], ["Ga", 0.3333, 0.6667, 0.109], ["Ga", 0.3333, 0.1667, 0.109], ["Ga", 0.5, 0.5, 0.109], ["Ga", 0.6667, 0.8333, 0.109], ["Ga", 0.5, 0.0, 0.109], ["Ga", 0.6667, 0.3333, 0.109], ["Ga", 0.8333, 0.6667, 0.109], ["Ga", 0.8333, 0.1667, 0.109], ["N", 0.1667, 0.6667, 0.1224], ["N", 0.3333, 1.0, 0.1224], ["N", 0.1667, 0.1667, 0.1224], ["N", 0.3333, 0.5, 0.1224], ["N", 0.5, 0.8333, 0.1224], ["N", 0.5, 0.3333, 0.1224], ["N", 0.6667, 0.6667, 0.1224], ["N", 0.8333, 1.0, 0.1224], ["N", 0.6667, 0.1667, 0.1224], ["N", 0.8333, 0.5, 0.1224], ["N", 0.0, 0.8333, 0.1224], ["N", 1.0, 0.3333, 0.1224], ["Ga", 0.1667, 0.6667, 0.1635], ["Ga", 0.3333, 1.0, 0.1635], ["Ga", 0.1667, 0.1667, 0.1635], ["Ga", 0.3333, 0.5, 0.1635], ["Ga", 0.5, 0.8333, 0.1635], ["Ga", 0.5, 0.3333, 0.1635], ["Ga", 0.6667, 0.6667, 0.1635], ["Ga", 0.8333, 1.0, 0.1635], ["Ga", 0.6667, 0.1667, 0.1635], ["Ga", 0.8333, 0.5, 0.1635], ["Ga", 0.0, 0.8333, 0.1635], ["Ga", 1.0, 0.3333, 0.1635], ["N", 0.0, 0.5, 0.1769], ["N", 0.1667, 0.8333, 0.1769], ["N", 0.0, 0.0, 0.1769], ["N", 0.1667, 0.3333, 0.1769], ["N", 0.3333, 0.6667, 0.1769], ["N", 0.3333, 0.1667, 0.1769], ["N", 0.5, 0.5, 0.1769], ["N", 0.6667, 0.8333, 0.1769], ["N", 0.5, 0.0, 0.1769], ["N", 0.6667, 0.3333, 0.1769], ["N", 0.8333, 0.6667, 0.1769], ["N", 0.8333, 0.1667, 0.1769], ["Ga", 0.0, 0.5, 0.218], ["Ga", 0.1667, 0.8333, 0.218], ["Ga", 0.0, 0.0, 0.218], ["Ga", 0.1667, 0.3333, 0.218], ["Ga", 0.3333, 0.6667, 0.218], ["Ga", 0.3333, 0.1667, 0.218], ["Ga", 0.5, 0.5, 0.218], ["Ga", 0.6667, 0.8333, 0.218], ["Ga", 0.5, 0.0, 0.218], ["Ga", 0.6667, 0.3333, 0.218], ["Ga", 0.8333, 0.6667, 0.218], ["Ga", 0.8333, 0.1667, 0.218], ["N", 0.1667, 0.6667, 0.2314], ["N", 0.3333, 1.0, 0.2314], ["N", 0.1667, 0.1667, 0.2314], ["N", 0.3333, 0.5, 0.2314], ["N", 0.5, 0.8333, 0.2314], ["N", 0.5, 0.3333, 0.2314], ["N", 0.6667, 0.6667, 0.2314], ["N", 0.8333, 1.0, 0.2314], ["N", 0.6667, 0.1667, 0.2314], ["N", 0.8333, 0.5, 0.2314], ["N", 0.0, 0.8333, 0.2314], ["N", 1.0, 0.3333, 0.2314], ["H", 0.3333, 1.0, 0.2528], ["H", 0.1667, 0.1667, 0.2528], ["H", 0.3333, 0.5, 0.2528], ["H", 0.5, 0.8333, 0.2528], ["H", 0.6667, 0.6667, 0.2528], ["H", 0.6667, 0.1667, 0.2528], ["H", 0.8333, 0.5, 0.2528], ["H", 0.0, 0.8333, 0.2528], ["H", 1.0, 0.3333, 0.2528], ["O", 0.3826, 0.0061, 0.9174], ["Al", 0.1406, 0.5915, 0.6904], ["O", 0.6657, 0.2222, 0.9163], ["Zn", 0.3498, 0.3948, 0.749], ["O", 0.7974, 0.9648, 0.7565], ["O", 0.345, 0.6534, 0.6286], ["Al", 0.9792, 0.9933, 0.9205], ["Al", 0.6858, 0.65, 0.6481], ["O", 0.7652, 0.5336, 0.7767], ["O", 0.0955, 0.3298, 0.8698], ["O", 0.0637, 0.8967, 0.9104], ["O", 0.9835, 0.8114, 0.7844], ["O", 0.1172, 0.1066, 0.6767], ["O", 0.6761, 0.7979, 0.6252], ["O", 0.1016, 0.5906, 0.8588], ["Zn", 0.1405, 0.5611, 0.9318], ["Al", 0.9847, 0.9393, 0.6608], ["O", 0.0552, 0.4007, 0.8207], ["Al", 0.817, 0.6862, 0.8039], ["Al", 0.1702, 0.4742, 0.8486], ["O", 0.6921, 0.0243, 0.665], ["Al", 0.7294, 0.5534, 0.8988], ["Zn", 0.0755, 0.8463, 0.8191], ["O", 0.6685, 0.4976, 0.6682], ["Al", 0.8848, 0.279, 0.8334], ["O", 0.1582, 0.7985, 0.6263], ["O", 0.9771, 0.2251, 0.7693], ["O", 0.8221, 0.6949, 0.9639], ["O", 0.2621, 0.4769, 0.9165], ["O", 0.1335, 0.8559, 0.8566], ["O", 0.7419, 0.268, 0.6741], ["O", 0.2406, 0.3402, 0.9653], ["O", 0.6067, 0.0422, 0.7701], ["O", 0.7983, 0.3066, 0.804], ["O", 0.3504, 0.5819, 0.8415], ["Al", 0.873, 0.4747, 0.7919], ["O", 0.3046, 0.8123, 0.7655], ["Al", 0.6638, 0.8571, 0.659], ["Al", 0.4716, 0.8735, 0.7791], ["Zn", 0.332, 0.8204, 0.6425], ["O", 0.1348, 0.259, 0.7208], ["Al", 0.7798, 0.4391, 0.6838], ["Zn", 0.4429, 0.6066, 0.8024], ["Al", 0.1427, 0.6823, 0.7529], ["O", 0.6652, 0.6985, 0.7933], ["Al", 0.146, 0.8394, 0.6972], ["O", 0.3448, 0.2075, 0.6276], ["O", 0.5386, 0.7954, 0.751], ["Zn", 0.3851, 0.777, 0.724], ["Al", 0.4932, 0.9782, 0.8915], ["O", 0.2923, 0.6213, 0.9629], ["Zn", 0.1081, 0.4066, 0.7817], ["O", 0.5, 0.9978, 0.6287], ["O", 0.1712, 0.7265, 0.9097], ["O", 0.0447, 0.0131, 0.7355], ["Al", 0.9991, 0.6704, 0.6443], ["O", 0.6592, 0.3067, 0.9621], ["Zn", 0.7927, 0.1361, 0.788], ["Al", 0.2032, 0.8819, 0.9264], ["Al", 0.2027, 0.1828, 0.9487], ["O", 0.1102, 0.1769, 0.9175], ["Al", 0.6621, 0.9978, 0.7385], ["O", 0.3078, 0.4778, 0.7776], ["O", 0.803, 0.9187, 0.9312], ["O", 0.3816, 0.8261, 0.8699], ["Al", 0.4667, 0.7631, 0.8472], ["O", 0.5618, 0.1058, 0.8666], ["Zn", 0.4546, 0.0798, 0.6998], ["Al", 0.3773, 0.5467, 0.6537], ["Al", 0.5183, 0.1516, 0.9422], ["O", 0.5432, 0.5084, 0.7322], ["Al", 0.9408, 0.6457, 0.9489], ["Al", 0.9706, 0.8346, 0.8719], ["Al", 0.194, 0.1978, 0.6428], ["O", 0.5232, 0.9668, 0.714], ["O", 0.5313, 0.0141, 0.9611], ["O", 0.1474, 0.3146, 0.6254], ["Al", 0.6841, 0.7165, 0.9478], ["O", 0.8165, 0.1996, 0.6235], ["O", 0.0671, 0.7648, 0.7311], ["Al", 0.9619, 0.1232, 0.7408], ["O", 0.3524, 0.1632, 0.9577], ["Al", 0.92, 0.5406, 0.8556], ["Al", 0.8176, 0.1673, 0.685], ["Al", 0.6898, 0.7847, 0.7606], ["Al", 0.5088, 0.3372, 0.6468], ["Al", 0.9786, 0.8422, 0.7482], ["O", 0.8796, 0.6496, 0.8766], ["O", 0.98, 0.3692, 0.9215], ["O", 0.8095, 0.156, 0.9593], ["O", 0.7098, 0.4255, 0.7183], ["Al", 0.3456, 0.5085, 0.9485], ["O", 0.8915, 0.9346, 0.8834], ["O", 0.8084, 0.842, 0.6698], ["O", 0.9644, 0.5089, 0.9635], ["O", 0.6213, 0.4025, 0.8819], ["O", 0.044, 0.0266, 0.6279], ["O", 0.8311, 0.3573, 0.861], ["Al", 0.1613, 0.3319, 0.687], ["O", 0.8946, 0.5888, 0.8215], ["O", 0.6281, 0.8247, 0.9657], ["Al", 0.201, 0.7549, 0.8733], ["O", 0.5401, 0.678, 0.6687], ["O", 0.9958, 0.5187, 0.6266], ["Zn", 0.9958, 0.3518, 0.6385], ["O", 0.7971, 0.7335, 0.7408], ["O", 0.8433, 0.6667, 0.6286], ["O", 0.2261, 0.5111, 0.6767], ["O", 0.6205, 0.2878, 0.6271], ["O", 0.0291, 0.813, 0.6704], ["O", 0.3634, 0.2537, 0.7278], ["O", 0.0516, 0.0299, 0.9605], ["O", 0.117, 0.797, 0.9592], ["O", 0.6302, 0.8137, 0.862], ["Al", 0.1961, 0.1268, 0.7136], ["O", 0.5192, 0.4998, 0.6287], ["Zn", 0.8072, 0.9377, 0.8405], ["Al", 0.1015, 0.3284, 0.9053], ["O", 0.49, 0.2494, 0.6808], ["O", 0.6053, 0.9303, 0.9104], ["Al", 0.8188, 0.3459, 0.938], ["O", 0.8186, 0.1199, 0.7193], ["O", 0.3174, 0.3603, 0.6669], ["O", 0.9676, 0.5547, 0.6794], ["O", 0.9904, 0.2721, 0.675], ["O", 0.2587, 0.0089, 0.7057], ["O", 0.8281, 0.1034, 0.8277], ["Al", 0.7116, 0.5477, 0.7431], ["Al", 0.5203, 0.3683, 0.7091], ["O", 0.2462, 0.7716, 0.6814], ["O", 0.8278, 0.521, 0.9245], ["O", 0.5179, 0.5531, 0.9602], ["Al", 0.7073, 0.8497, 0.8961], ["O", 0.8896, 0.8193, 0.8344], ["O", 0.0293, 0.5422, 0.7731], ["Al", 0.662, 0.2707, 0.8795], ["Al", 0.6591, 0.1535, 0.642], ["Al", 0.6778, 0.9861, 0.9456], ["O", 0.1971, 0.6127, 0.7254], ["O", 0.6756, 0.6755, 0.9109], ["O", 0.4831, 0.8065, 0.811]]}, "definitions": "The barrier for holes is the channel's valence edge less the insulator's, and that for electrons is the insulator's conduction edge less the channel's. By our own rule, the glass's valence edge passes over one filled level for every 20 anions, which in oxides usually puts it 0.2 to 0.7 eV under the highest, and with nitrogen can put it further. Its conduction edge passes over up to as many empty levels that are spread over fewer than ten atoms.", "run_times": ["r²SCAN and HSE06 on the channel's crystal (4 atoms): 11 s on 16 vCPUs (Intel Xeon).", "melt, quench and vibrations of the glass with PET-MAD, 6 runs (132 atoms): 2,350 to 3,470 s each on 4 vCPUs (AMD EPYC).", "r²SCAN relaxation of the glass in the DFT code, 6 runs (132 atoms): 108 to 522 s each on 16 vCPUs (AMD EPYC, Intel Xeon).", "levels of the glass in the DFT code, once with HSE06 and twice with dielectric-dependent PBE0, 6 runs (132 atoms): 245 to 534 s each on 16 vCPUs (AMD EPYC, Intel Xeon).", "melt and quench of the insulator on the channel with PET-MAD, 10 runs (309 atoms): 706 to 2,311 s each on 16 vCPUs (AMD EPYC, Intel Xeon).", "r²SCAN relaxation of the stack in the DFT code, 10 runs (399 atoms): 346 to 827 s each on 16 vCPUs (AMD EPYC, Intel Xeon)."]}